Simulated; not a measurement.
{"fragment": "SiICH2CHCH2", "formula": "SiC3H5I", "face": "NiSi₂(111)", "about": "Part of a network of reactions for the thermal atomic layer deposition of NiSi2 on itself. The slab was cut from the crystal at rev-vdW-DF2's lattice (a = 5.437 Å), and is 10.9 Å thick, with its lowest 50% of atoms held and Si outermost. In rev-vdW-DF2 it had the lowest surface energy of 18 endings of 9 low-index faces that aren't polar, each in its smallest cell, at chemical potentials midway between those of the film's equilibria with its two neighbouring solids. In rev-vdW-DF2's tests of this slab with Cl, CO and an adatom, a finer k-mesh than the energies' moved an energy of adsorption by up to 0.02 eV (2.5%), a wider cell (where the site was the same) by 0.009 eV (1.1%), and more held layers by 0.01 eV (1.2%), where the percentages are of those energies' mean size.", "method": "Plane-wave PAW DFT. rev-vdW-DF2 made the structures and vibrations, from starts that learned potentials proposed, and r²SCAN+rVV10, optB88-vdW and RPBE are single points on those structures. optB88-vdW is close kin to rev-vdW-DF2, so their agreement shows little, and RPBE has no dispersion, so it binds large fragments too weakly. A star marks what is adsorbed. Each fragment is alone in its cell on a clean face, where a film that grows is crowded and rough. Energies are electronic, with no zero-point energy unless they say so. The slab is Ni36Si72, with its lowest 54 atoms held, in a cell of 1.15 nm² by 27.5 Å, with a dipole correction. Its k-mesh is 2×2 shifted for structures and 3×3 shifted for energies, which are extrapolated from a Gaussian smearing of 0.2 eV. Each energy had a search for lower electronic states. rev-vdW-DF2's also tested for a magnet, and the other methods have spin only where it found one. Free molecules and solids were relaxed in rev-vdW-DF2 too, in cells and meshes of their own, and each method has one cutoff for them and the slab. Atoms count as bonded within 1.22 times the sum of their covalent radii plus 0.1 Å, and hollows of different stacking aren't told apart. Wavenumbers are with the slab held still, so by the reduced mass the stretch of a bond to one of its atoms is too low, by up to about half where that atom is much the lighter.", "search": "The learned potential PET-MAD relaxed 112 starts, which were made by docking it at random sites. It then tried 96 changes to the lowest. Another learned potential relaxed 144 more starts. DFT relaxed 3 of the proposed structures.", "known_errors": ["Against 9 binding energies of H, O and small molecules on Ru, Rh and Ir, derived from measurements, the mean absolute error was 0.33 eV (29% of the mean size) in rev-vdW-DF2, 0.49 (43%) in r²SCAN+rVV10, 0.33 (29%) in optB88-vdW and 0.29 (25%) in RPBE. In rev-vdW-DF2, all of them were too strong. RPBE's error is mostly that of NH₃ and two alkanes, which it binds too weakly or not at all. In rev-vdW-DF2, 7 differences between them of over 0.2 eV (0.61 on average) were 25% off, and 100% had the right sign. So rev-vdW-DF2 missed our pass mark (0.2 eV and 25%, with differences under 50% off and 85% right in sign). Trends between faces are barely tested. No measured case had a halogen, a precursor or a large ligand, or was on Mo or a compound.", "A random 75 early fragments were searched again, about three times as hard and from another seed. In rev-vdW-DF2 that found a state over 0.1 eV lower (3% of a mean formation energy) in 6 of them, by at most 0.8 eV. The larger ones among them had had about 50 to 65 starts on PET-MAD, where later ones have 112."], "first_starts_that_became_something_else_on_PET-MAD": {"cyclo[CH(CH2)CH2SiI]*": 13, "SiCH2CHCH2* + I*": 7, "[I][Si]12[CH2][CH]1[CH2]2*": 2, "SiICH(CH2)2*": 2}, "formation_energy_eV": {"reaction": "3 CH4(g) + SiH4(g) + HI(g) → SiICH2CHCH2* + 6 H2(g)", "rev-vdW-DF2": 0.75, "r²SCAN+rVV10": 0.94, "optB88-vdW": 0.74, "RPBE": 2.31, "range": "1.57 eV, 132% of their mean size (0.20 eV without RPBE)", "signs": "agree"}, "in_rev-vdW-DF2": {"bonded": "C to 1 Si (×2); Si to 1 Ni and 2 Si", "bonds_to_the_slab_Å": {"C1–Si(s)": [1.98], "C4–Si(s)": [1.98], "Si9–Si(s)": [2.41, 2.49], "Si9–Ni(s)": [2.43]}, "own_bonds_Å": {"C1–C4": 1.57, "C4–C6": 1.54, "C6–Si9": 1.91, "Si9–I10": 2.54}, "bader_charge_e": -1.01, "bader_charges_e": {"C1": -0.59, "C4": -0.54, "C6": -0.65, "Si9": 1.09, "I10": -0.44}, "work_function_eV": {"clean": 4.74, "with_it": 4.52}, "d_band_centre_of_the_bonded_atoms_when_clean_eV": -2.67, "largest_move_of_a_slab_atom_Å": 0.3, "poses_and_their_eV_above_it_on_the_structures_mesh": [["C to 1 Si (×2); Si to 1 Ni and 2 Si", 0.0], ["C to 1 Si (×2); Si to 1 Ni and 2 Si", 0.27], ["C to 1 Si (×2); Si to 2 Si", 0.34]], "structure_Å": "C1 0.00 0.00 1.83; H2 -0.40 0.75 2.53; H3 -0.28 -0.99 2.22; C4 1.57 0.12 1.80; H5 1.84 1.09 2.26; C6 2.27 -1.00 2.57; H7 3.30 -0.69 2.85; H8 1.75 -1.26 3.51; Si9 2.45 -2.58 1.52; I10 2.56 -4.57 3.10; Si(s) -1.03 0.20 0.15; Si(s) 2.38 0.27 0.01; Ni(s) 2.52 -1.96 -0.83; Si(s) 0.61 -3.15 0.07; Si(s) 4.44 -3.08 0.10"}, "run_times": ["a search for a fragment's poses with the learned potential PET-MAD (118 atoms): 823 s on 16 vCPUs (Intel Xeon).", "relaxations with a learned potential, and not DFT (118 atoms): 23 s on one shared H100.", "rev-vdW-DF2 relaxation of a slab, 4 runs (108 to 118 atoms): 33 to 396 s each on 16 vCPUs (AMD EPYC, Intel Xeon).", "rev-vdW-DF2 single point on a slab, with a search for lower electronic states, 3 runs (108 to 118 atoms): 26 to 350 s each on 16 vCPUs (AMD EPYC).", "r²SCAN+rVV10 single point on a slab, with a search for lower electronic states, 2 runs (108 to 118 atoms): 128 to 180 s each on 16 vCPUs (AMD EPYC).", "optB88-vdW single point on a slab, with a search for lower electronic states, 2 runs (108 to 118 atoms): 47 to 65 s each on 16 vCPUs (AMD EPYC).", "RPBE single point on a slab, with a search for lower electronic states, 2 runs (108 to 118 atoms): 45 to 145 s each on 16 vCPUs (AMD EPYC, Intel Xeon).", "rev-vdW-DF2 force constants of an adsorbate by finite differences in the DFT code, 2 runs (118 atoms): 462 to 725 s each on 16 vCPUs (AMD EPYC)."]}